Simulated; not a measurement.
{"material": "amorphous SiO₂/largely crystalline HfO₂ with an oxide layer of 50% Li and 50% Lu", "family": "dipole layers between amorphous silica and largely crystalline hafnia", "design": {"dopant": "Li", "codopant": "Lu", "share": 50}, "added_cations_1e14_per_cm2": {"Li": 3.63, "Lu": 3.63}, "method": "Learned potentials made this structure. NEP89 quenched the two films, and PET-MAD relaxed them, and then, with every mass set to 25 u, melted the middle of the stack at 5000 K, held it at 3200 K for 4.5 ps, cooled it to 1400 K in 9 ps and then to 100 K, and relaxed it. r²SCAN at 500 eV (PAW, Γ point, dipole correction) then relaxed it for up to 12 steps, towards 0.12 eV/Å. Atoms tagged 0 stayed where the potentials put them, and those tagged 2 moved as one body. The undoped stacks' and crystalline oxides' values were calculated beforehand in the DFT code, with the same PAW files. A threshold shift is the vacuum step of a blank, which is the same stack with a layer of HfO₂, less this stack's.", "check_against_measurements": "This method missed its check: for six elements, differences between mean shifts were 0.32 V off, where 0.25 was allowed and predicting no change gives 0.44. That supports a large change's direction, and not its size. The other quantities are unchecked. No measured shift was compared for Li. No measured shift was compared for Lu.", "limits": "There is no silicon channel, gate metal or fixed charge, and the layer was put at the interface by hand. The potentials have no explicit long-range electrostatics. PET-MAD's energies favour large dipoles more than r²SCAN's do, so it probably exaggerates differences between layers. The slab's free faces can set its gap. The melt's height is fixed by an assumed volume for each oxide, which the added thickness mostly repeats.", "note": "This is one small glass. Its step scatters from glass to glass by 0.6 to 1.2 V, depending on the layer, so only the mean of many is a prediction. A state's shares are as the DFT code divides it among the atoms, and another division would give other shares.", "zero_of_the_shifts": "The blank only adds HfO₂ to HfO₂, which should shift nothing, yet its vacuum step lies 0.26 ± 0.05 V from that of the stack with no layer, for an unknown cause. So the zero of these shifts is unsure by about that much, and those from the blank were mostly more negative than the measured ones.", "threshold_shift_of_all_cells_V": {"mean": -0.632, "standard_error": 0.084, "cells": 128, "mean_from_the_stack_with_no_layer": -0.367}, "r2SCAN": {"vacuum_step_hafnia_less_silica_eV": -1.913, "slab_gap_eV": 4.109, "highest_filled_state_shares": {"Si": 0.04, "O": 0.95, "Hf": 0.0, "Li": 0.0, "Lu": 0.01}, "lowest_empty_state_shares": {"Si": 0.0, "O": 0.39, "Hf": 0.61, "Li": 0.0, "Lu": 0.0}, "threshold_shift_V": 0.307, "largest_force_left_eV_per_angstrom": 0.063, "dopants": {"Li": {"effective_coordination_number": 4.13, "oxygen_bond_angstrom": 2.01, "share_of_its_oxygens_on_Si": 0.63, "share_of_its_oxygens_on_Hf": 0.58}, "Lu": {"effective_coordination_number": 4.34, "oxygen_bond_angstrom": 2.127, "share_of_its_oxygens_on_Si": 0.82, "share_of_its_oxygens_on_Hf": 0.35}}, "Si_O_Si_bridges": 37, "oxygens_on_one_Si": 21, "O_O_bonds": 0}, "structure_from_the_learned_potentials": {"cell_angstrom": [10.5, 10.5, 29.0], "elements": "Si Si O O Si O O Si O Si Si Si O O O O Si Si O O O O Si O O O O O Si O Si O O O O O Si O Si O Si O O O O O O O O O Si O Si Si Si Si O Si O O O O O Si Si O O O O O O Si O Hf O Hf O O O O O O O O O Hf O Hf Hf O O O O O O Hf Hf O Hf Hf O O O O O O Hf Hf O Hf Hf Hf O O Hf O Hf O O Hf O Hf O O Hf Hf O Hf O O O O O O Hf O O O O Hf O Hf O O Li Li O O O Lu Lu Lu O O O Li O O Li Lu", "tags": "0110000100011010001011010101101001010110101110000001011100011110110101012221211111212112122112121111211222211121222122222222121122211122112211111111111111111111", "positions_angstrom": [[4.136, 7.156, 6.689], [7.038, 10.111, 14.688], [3.443, 5.137, 15.149], [8.192, 3.64, 9.007], [0.783, 10.255, 6.341], [3.46, 0.611, 9.373], [5.888, 6.121, 8.908], [3.509, 6.233, 16.291], [10.328, 5.417, 8.286], [1.398, 2.364, 6.834], [1.23, 7.497, 6.26], [6.489, 7.513, 13.36], [0.394, 9.693, 15.365], [1.045, 3.868, 6.41], [1.145, 0.762, 10.47], [9.166, 0.664, 9.206], [3.33, 0.616, 7.766], [4.938, 7.411, 9.304], [4.769, 7.259, 16.136], [4.761, 0.127, 7.226], [8.945, 4.983, 11.166], [7.401, 7.711, 12.082], [5.347, 4.935, 7.886], [8.352, 9.305, 15.154], [4.253, 4.158, 8.795], [6.076, 9.026, 13.924], [7.31, 9.97, 7.442], [1.825, 5.541, 9.774], [9.628, 8.98, 16.039], [4.71, 5.647, 6.57], [8.643, 3.551, 10.592], [0.608, 2.029, 8.216], [0.932, 1.259, 5.706], [2.514, 6.813, 12.671], [3.703, 7.352, 8.248], [2.477, 3.017, 10.303], [5.804, 9.42, 7.51], [3.912, 4.997, 11.292], [0.557, 3.007, 14.32], [8.168, 1.87, 7.06], [0.001, 1.491, 9.611], [9.794, 10.191, 6.937], [6.186, 10.457, 16.0], [7.826, 2.721, 11.804], [1.405, 3.863, 13.239], [0.265, 6.257, 5.817], [1.03, 7.616, 7.89], [5.348, 8.243, 6.442], [2.071, 10.156, 7.359], [5.714, 8.797, 9.014], [7.937, 3.423, 7.434], [10.075, 2.755, 10.536], [8.584, 0.428, 7.684], [2.676, 1.379, 10.575], [3.089, 4.518, 9.942], [3.905, 6.494, 11.969], [6.418, 3.913, 7.257], [10.377, 4.962, 6.724], [2.784, 7.264, 5.832], [4.355, 7.504, 10.784], [6.108, 4.574, 16.206], [7.186, 6.605, 14.51], [7.703, 3.392, 14.538], [0.256, 6.779, 9.054], [8.174, 2.305, 13.353], [10.014, 6.16, 13.796], [2.973, 2.084, 7.136], [10.106, 7.542, 10.22], [0.846, 8.879, 5.49], [9.772, 2.32, 13.598], [8.918, 4.305, 6.479], [6.409, 3.103, 15.566], [3.446, 0.372, 23.446], [10.066, 7.37, 21.983], [5.932, 2.121, 21.682], [8.488, 5.418, 19.288], [5.93, 5.62, 21.69], [7.102, 8.553, 18.252], [1.532, 1.822, 14.823], [7.239, 3.618, 19.414], [4.568, 7.456, 19.816], [3.431, 0.081, 15.218], [0.681, 9.119, 21.69], [1.142, 5.573, 18.165], [0.678, 5.621, 21.696], [0.778, 7.531, 17.858], [7.308, 0.494, 19.087], [2.153, 2.121, 23.074], [5.71, 0.532, 17.879], [8.694, 3.869, 23.451], [8.655, 2.126, 21.487], [1.811, 9.346, 17.745], [9.726, 0.371, 19.922], [3.408, 2.128, 21.49], [4.507, 9.337, 17.83], [10.066, 3.87, 21.98], [3.075, 2.021, 19.388], [2.022, 7.47, 19.512], [0.418, 3.625, 17.814], [8.56, 2.066, 19.372], [5.931, 9.12, 21.687], [3.954, 5.593, 17.789], [9.804, 3.856, 19.802], [3.406, 9.118, 21.494], [3.444, 3.87, 23.449], [8.652, 5.619, 21.494], [2.152, 5.619, 23.079], [3.154, 9.267, 19.408], [0.245, 3.986, 15.618], [8.577, 9.25, 19.328], [2.152, 9.119, 23.078], [1.812, 0.287, 16.212], [8.694, 0.373, 23.441], [8.693, 7.37, 23.453], [7.401, 9.119, 23.075], [9.811, 7.369, 16.29], [10.069, 0.371, 21.974], [6.253, 3.869, 23.5], [3.403, 5.619, 21.493], [7.403, 2.121, 23.071], [3.443, 7.369, 23.448], [4.819, 0.371, 21.976], [6.256, 0.372, 23.5], [1.003, 3.869, 23.506], [2.789, 5.494, 19.488], [7.401, 5.619, 23.078], [6.757, 2.354, 16.999], [5.708, 3.959, 18.174], [1.006, 0.371, 23.501], [1.003, 7.372, 23.51], [6.253, 7.371, 23.503], [1.758, 1.845, 17.603], [4.613, 0.396, 19.82], [2.056, 0.38, 19.83], [4.815, 3.87, 21.975], [8.655, 9.116, 21.492], [4.433, 4.0, 19.824], [6.639, 5.86, 18.568], [0.681, 2.122, 21.687], [4.816, 7.368, 21.977], [4.505, 2.188, 17.937], [5.517, 7.472, 18.061], [9.155, 4.935, 17.514], [1.892, 3.667, 19.426], [0.588, 0.468, 18.689], [4.639, 9.161, 15.508], [3.341, 1.161, 11.986], [9.698, 9.421, 17.642], [7.499, 0.878, 13.762], [8.786, 5.562, 15.411], [9.206, 6.805, 11.966], [1.573, 5.828, 14.195], [5.242, 2.545, 14.657], [9.655, 2.098, 17.787], [5.107, 6.649, 13.087], [0.924, 3.926, 11.348], [9.55, 7.336, 19.518], [2.082, 7.019, 16.254], [5.41, 5.652, 14.773], [3.505, 1.762, 13.919]]}, "structure_after_r2SCAN": {"cell_angstrom": [10.5, 10.5, 29.0], "elements": "Si Si O O Si O O Si O Si Si Si O O O O Si Si O O O O Si O O O O O Si O Si O O O O O Si O Si O Si O O O O O O O O O Si O Si Si Si Si O Si O O O O O Si Si O O O O O O Si O Hf O Hf O O O O O O O O O Hf O Hf Hf O O O O O O Hf Hf O Hf Hf O O O O O O Hf Hf O Hf Hf Hf O O Hf O Hf O O Hf O Hf O O Hf Hf O Hf O O O O O O Hf O O O O Hf O Hf O O Li Li O O O Lu Lu Lu O O O Li O O Li Lu", "tags": "0110000100011010001011010101101001010110101110000001011100011110110101012221211111212112122112121111211222211121222122222222121122211122112211111111111111111111", "positions_angstrom": [[4.136, 7.156, 6.689], [6.738, 10.248, 14.524], [3.182, 5.232, 15.014], [8.192, 3.64, 9.007], [0.783, 10.255, 6.341], [3.46, 0.611, 9.373], [5.888, 6.121, 8.908], [3.221, 6.362, 16.127], [10.328, 5.417, 8.286], [1.398, 2.364, 6.834], [1.23, 7.497, 6.26], [6.228, 7.62, 13.237], [0.121, 9.802, 15.185], [1.045, 3.868, 6.41], [1.125, 0.768, 10.465], [9.166, 0.664, 9.206], [3.33, 0.616, 7.766], [4.938, 7.411, 9.304], [4.472, 7.398, 15.973], [4.761, 0.127, 7.226], [9.006, 5.021, 11.125], [7.099, 7.723, 11.916], [5.347, 4.935, 7.886], [8.075, 9.464, 14.951], [4.253, 4.158, 8.795], [5.811, 9.149, 13.746], [7.31, 9.97, 7.442], [1.788, 5.554, 9.751], [9.327, 9.15, 15.866], [4.71, 5.647, 6.57], [8.618, 3.594, 10.572], [0.608, 2.029, 8.216], [0.932, 1.259, 5.706], [2.284, 6.863, 12.486], [3.703, 7.352, 8.248], [2.424, 3.028, 10.245], [5.804, 9.42, 7.51], [3.827, 5.01, 11.282], [0.288, 3.122, 14.187], [8.168, 1.87, 7.06], [-0.016, 1.507, 9.611], [9.794, 10.191, 6.937], [5.905, 10.588, 15.846], [7.646, 2.855, 11.704], [1.17, 3.952, 13.113], [0.265, 6.257, 5.817], [1.03, 7.616, 7.89], [5.348, 8.243, 6.442], [2.071, 10.156, 7.359], [5.714, 8.797, 9.014], [7.937, 3.423, 7.434], [10.024, 2.747, 10.555], [8.584, 0.428, 7.684], [2.648, 1.399, 10.542], [3.054, 4.518, 9.906], [3.721, 6.531, 11.891], [6.418, 3.913, 7.257], [10.377, 4.962, 6.724], [2.784, 7.264, 5.832], [4.27, 7.522, 10.742], [5.868, 4.716, 16.092], [6.947, 6.767, 14.411], [7.474, 3.519, 14.439], [0.256, 6.779, 9.054], [7.923, 2.422, 13.253], [9.781, 6.332, 13.685], [2.973, 2.084, 7.136], [10.064, 7.58, 10.17], [0.846, 8.879, 5.49], [9.512, 2.398, 13.506], [8.918, 4.305, 6.479], [6.19, 3.242, 15.478], [3.053, 0.549, 23.27], [9.673, 7.547, 21.806], [5.539, 2.298, 21.506], [8.15, 5.596, 19.117], [5.537, 5.797, 21.513], [6.741, 8.751, 18.096], [1.241, 1.929, 14.694], [6.891, 3.813, 19.287], [4.206, 7.618, 19.648], [3.185, 0.269, 15.12], [0.288, 9.295, 21.514], [0.831, 5.722, 17.975], [0.285, 5.798, 21.519], [0.464, 7.664, 17.67], [6.95, 0.657, 18.945], [1.76, 2.298, 22.898], [5.374, 0.674, 17.715], [8.302, 4.046, 23.275], [8.262, 2.303, 21.31], [1.47, 9.474, 17.578], [9.366, 0.557, 19.747], [3.015, 2.304, 21.314], [4.149, 9.493, 17.663], [9.673, 4.047, 21.803], [2.726, 2.17, 19.199], [1.667, 7.62, 19.35], [0.099, 3.772, 17.663], [8.19, 2.24, 19.18], [5.538, 9.296, 21.511], [3.634, 5.749, 17.634], [9.452, 4.022, 19.635], [3.014, 9.295, 21.317], [3.051, 4.047, 23.272], [8.26, 5.796, 21.318], [1.759, 5.796, 22.903], [2.784, 9.422, 19.232], [-0.023, 4.123, 15.464], [8.241, 9.433, 19.14], [1.759, 9.296, 22.901], [1.529, 0.409, 16.049], [8.302, 0.55, 23.265], [8.3, 7.547, 23.276], [7.008, 9.296, 22.899], [9.482, 7.542, 16.16], [9.676, 0.548, 21.798], [5.86, 4.046, 23.324], [3.01, 5.796, 21.316], [7.01, 2.298, 22.895], [3.05, 7.546, 23.271], [4.426, 0.548, 21.8], [5.863, 0.549, 23.324], [0.61, 4.045, 23.33], [2.442, 5.652, 19.317], [7.008, 5.796, 22.901], [6.506, 2.49, 16.916], [5.378, 4.132, 18.046], [0.613, 0.548, 23.324], [0.61, 7.549, 23.334], [5.86, 7.548, 23.327], [1.449, 1.983, 17.432], [4.245, 0.563, 19.644], [1.69, 0.539, 19.644], [4.422, 4.047, 21.799], [8.262, 9.293, 21.316], [4.074, 4.179, 19.66], [6.314, 6.05, 18.414], [0.288, 2.299, 21.511], [4.423, 7.545, 21.8], [4.2, 2.354, 17.776], [5.178, 7.647, 17.908], [8.844, 5.088, 17.362], [1.545, 3.82, 19.267], [0.205, 0.665, 18.482], [4.35, 9.3, 15.317], [3.314, 1.228, 11.962], [9.342, 9.643, 17.448], [7.195, 1.017, 13.604], [8.534, 5.707, 15.272], [8.986, 6.93, 11.844], [1.326, 5.935, 14.032], [5.036, 2.665, 14.577], [9.34, 2.254, 17.627], [4.844, 6.741, 13.068], [0.81, 4.087, 11.193], [9.199, 7.51, 19.348], [1.788, 7.137, 16.068], [5.184, 5.789, 14.69], [3.252, 1.993, 13.839]]}, "run_times": ["melt and quench of 2 cells with the learned potential PET-MAD, 64 runs (160 atoms): 1,886 to 5,383 s each on 4 vCPUs (AMD EPYC, Intel Xeon).", "r²SCAN relaxation, 128 runs (160 atoms): 102 to 1,441 s each on 16 vCPUs (AMD EPYC, Intel Xeon).", "HSE06 single point, 4 runs (160 atoms): 375 to 519 s each on 16 vCPUs (AMD EPYC)."]}